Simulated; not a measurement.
{"formula": "TiNb5Ru10B4", "space_group": "P4/m", "property": "optical response and colour of a metal", "method": {"name": "r²SCAN", "program": "dft", "known_error": "In our tests on 21 metals, its reflectance near 633 nm missed the measured one by 4 percentage points in the median, but by 19 to 28 in copper, TiN and AuAl₂, and in an earlier test by 38 in VN."}, "notes": ["The spectrum is that of independent particles, without local fields or spin–orbit coupling. The free electrons' damping isn't calculated, but taken as 0.1 eV. The transitions between bands are smeared by 0.1 eV, and their lifetimes, which would smooth peaks and dips, are left out.", "A reflectance is a flat surface's at normal incidence, and the colour is that of its mirror reflection in daylight. They and ε are means over polarisations. The film is free-standing and has that mean ε, and the sunlight is AM1.5G. The sphere is far smaller than the wavelength, and a value for a range is a mean over photon energy.", "The lowest plasmon is taken as the first energy at which ε₁ rises through zero with an ε₂ under 2, or under 5 if that zero is sharp. The strongest peak of energy loss can lie far higher. Over 8 eV ε₁ often grazes zero, so the plasmon can be many eV wide, and another zero could have counted. Its energy hasn't been tested against measurement."], "structure": {"cell": {"a": 9.351, "c": 2.999}, "sites": [["Ti", "1a", 0, 0, 0], ["Nb", "1c", 0.5, 0.5, 0], ["Nb", "4j", 0.1745, 0.3214, 0], ["Ru", "2f", 0, 0.5, 0.5], ["Ru", "4k", 0.0699, 0.7843, 0.5], ["Ru", "4k", 0.2811, 0.5718, 0.5], ["B", "4j", 0.119, 0.6258, 0]], "relaxed_in": "r²SCAN", "starting_structure": "a guess, made by putting other elements into another crystal's structure, and relaxing or resizing it with learned potentials"}, "values": {"unscreened_plasma_energy_of_free_electrons_eV": 2.78, "least_unscreened_plasma_energy_over_polarisations_eV": 1.48, "polarisation_of_plasmon_and_onset": "along c", "lowest_plasmon_eV": 22.99, "interband_onset_eV": null, "reflectance_percent": {"450 nm": 58, "550 nm": 59, "633 nm": 57, "650 nm": 57}, "permittivity_at_633_nm": {"ε1": 28, "ε2": 32}, "interband_ε2": {"0.5 eV": 18, "0.75 eV": 8.9, "1 eV": 9.9, "1.25 eV": 22, "1.5 eV": 25, "2 eV": 33, "3 eV": 33, "5 eV": 16}, "colour_CIELAB": {"L*": 81, "a*": -1, "b*": 0, "C*": 1}, "sunlight_absorbed_by_an_opaque_piece_percent": 44, "daylight_through_a_10_nm_film_percent": 10, "width_of_hyperbolic_range_eV": 0.0, "absorption_of_a_small_sphere_in_water_um2_per_um3": {"400 to 700 nm": 5.8, "700 to 1350 nm": 1.7}, "mean_interband_ε2_from_800_to_2500_nm": 16}, "ground_state": {"method": "r²SCAN", "program": "dft", "energy_above_hull_meV_per_atom": 0, "magnetic_order": "none"}, "notes_on_the_results": {"notes": ["The free electrons' plasma energy is 2.78 eV (1.5 across c and 4.3 along c). The plasmon is given for light polarised along c, where the crystal conducts best. That polarisation's ε₁ first rises through zero at 0.69 eV, but with an ε₂ of 9.9 that is too damped to count as a plasmon. The lowest zero that is sharp, or has little loss, is the plasmon at 22.99 eV.", "Up to 8 eV, the mean ε₂ of the transitions between bands has a local peak of 37 at 2.3 eV. For light polarised along c, the ε₂ of the transitions between bands is already over 1 at 0.3 eV, the lowest energy that is looked at, so no onset is given. A clear window, in which it stays under 1 just above the plasmon, is looked for only where the plasmon lies under 5 eV.", "Between 0.5 and 5 eV, a small sphere of it in water absorbs with its most prominent peak at 0.67 eV, where its cross-section for each volume is 3.3 μm² per μm³ and ε is −2.6 + 10i for the polarisation that absorbs most. By 5 eV that cross-section has risen further, to 31. The sphere's plasmon needs ε₁ near −3.5 and a small ε₂.", "From 0.3 eV, the lowest energy that is looked at, to 0.69 eV, ε₁ is negative for one polarisation and positive for another, and that is the widest of several such stretches. But to count as hyperbolic it has to be larger in size than ε₂ in both, and no such range is 0.05 eV wide. Within that stretch it comes nearest at 0.61 eV, where ε is 17 + 22i across c and −11 + 13i along c."]}, "run_times": {"this_property": ["r²SCAN single point with independent-particle optics (20 atoms, 256 k-points, 291 bands, k·p interpolation between the k-points): 79 s on 16 vCPUs (Intel Xeon)."]}}